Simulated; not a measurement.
{"formula": "FrCrF5", "space_group": "Pnma", "property": "orbital make-up of the electronic states", "method": {"name": "r²SCAN+U (U = 1 eV on Cr), with Löwdin's projections of the states", "program": "our DFT code", "known_error": "In our tests on eleven compounds of Cr to Ni, VASP's U, which acts on other orbitals than our DFT code's, gave the d states 1 to 9 points more of the valence edge, in one made the lowest empty state another band's, and moved the d states' centre up by up to 0.4 eV and the anion's p down by up to 0.6 in the five where those were compared, while another choice of orbitals often changes a share by 10 to 60% of itself."}, "notes": ["Our DFT code projects the states on free atoms' orbitals, made orthogonal by Löwdin's method, and our own script averages over energy, so counts and shares are approximate.", "A shell's centre is the mean energy of the middle 80% of its filled states, over all its element's atoms, and its marks are the means around their 10% and 90% points. Its count includes its share of the bonds, so a formally empty shell has one too.", "What a shell has below the lowest energy that is counted, as in the 2s bands of N, O and F, is left out, so its count can be short.", "Energies are from the valence-band top, and states are counted down to −12 eV. A shell may have gaps between its marks, so its centre is a mean and needn't be a level. Weight in a distant band can pull a mark far out, and the centre too.", "The U lowers the filled states of the shell that it acts on and raises the empty ones, so these figures depend on its size.", "The shares of the highest filled and the lowest empty state are means over any states that are degenerate with them. Those within 0.3 eV can differ, since a flatter band nearby can outweigh that state.", "The rest of the states lies in shells that aren't named, such as most elements' outer s, or in no orbital, as between the atoms. Most metals' empty p shells aren't projected on, so their neighbours' counts and shares take in part of that weight.", "The values leave out spin–orbit coupling.", "The remaining notes are on the crystal's structure and ground state.", "Nearly all the compounds of Fr from which the hull is built are copies of like elements' compounds, so a missing competing phase is likelier than usual.", "In our tests on five chlorides and bromides, the gap in r²SCAN with a U was up to 1.5 eV too narrow. We have tested no fluoride, whose gap may be several eV too narrow.", "r²SCAN+U can choose the wrong magnetic order, or give one to a crystal that really has none."], "caution": "The crystal's structure or ground state is in some doubt; see the notes after the results.", "structure": {"cell": {"a": 10.738, "b": 5.741, "c": 8.103}, "sites": [["Fr", "4c", 0.1873, 0.25, 0.3587], ["Cr", "4c", 0.0403, 0.25, 0.8455], ["F", "4a", 0, 0, 0], ["F", "4c", 0.1867, 0.25, 0.9486], ["F", "4c", 0.377, 0.25, 0.6933], ["F", "8d", 0.0779, 0.0304, 0.6985]], "relaxed_in": "r²SCAN+U (U = 1 eV on Cr)", "starting_structure": "a guess, made by putting other elements into another crystal's structure, with its cell estimated from like compounds, by learned potentials and a fit to DFT's volumes"}, "values": {"filled_shells": {"Cr 3d": {"electrons_per_atom": 3.7, "centre_eV": -3.39, "lower_mark_eV": -5.4, "upper_mark_eV": -0.1}, "F 2p": {"electrons_per_atom": 5.5, "centre_eV": -3.14, "lower_mark_eV": -5.1, "upper_mark_eV": -1.7}}, "shares_within_0.3_eV_of_the_valence_band_top_percent": {"Cr 3d": 53, "F 2p": 42, "the rest": 5}, "shares_within_0.3_eV_of_the_conduction_band_bottom_percent": {"Cr 3d": 66, "F 2p": 29, "the rest": 5}, "shares_of_the_highest_filled_state_percent": {"Cr 3d": 51, "F 2p": 44, "the rest": 5}, "shares_of_the_lowest_empty_state_percent": {"Cr 3d": 68, "F 2p": 27, "the rest": 5}}, "ground_state": {"method": "r²SCAN+U", "program": "our DFT code", "energy_above_hull_meV_per_atom": 0, "magnetic_order": "antiferromagnetic"}, "notes_on_the_results": {"notes": ["The remaining notes are on the crystal's structure and ground state.", "The crystal's relaxation began in space group Pmc2_1 with 28 atoms in the primitive cell, and ended within 0.03 Å of the higher symmetry of space group Pnma.", "The electrons with a U may settle in several states, and this is the lowest that a search found in this cell."]}, "run_times": {"this_property": ["Our DFT code, r²SCAN+U single point with density of states (28 atoms, 45 k-points, 420-point k-mesh for the density of states, spin-polarised): 6.1 min on 16 vCPUs (Intel Xeon)."]}}